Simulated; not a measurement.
{"formula": "NiRe2O8", "space_group": "C2/m", "property": "effective masses", "method": {"name": "r²SCAN+U+rVV10 without spin–orbit coupling or phonons, as the bare bands' conductivity masses, averaged over each edge's carriers at 300 K", "program": "The DFT code and BoltzTraP2 26.3.1"}, "notes": ["The layers lie in the ab plane.", "A carrier's mass is the harmonic mean over directions.", "The distance to the next band is the least at one k-point, among the states within 0.1 eV of the edge.", "A density-of-states mass is that of one band with both spins which would hold as many carriers.", "Spin–orbit coupling on its heavy atoms can change the masses markedly.", "The moments are held in their order, which a real crystal may have lost at 300 K. Another order, even of nearly the same energy, can halve or double a heavy mass.", "These masses can depend strongly on the U, and with the same U two codes differed by a quarter in one of our tests. Real carriers in such a crystal may hop as small polarons, which are left out.", "Coordinates of k are in the reciprocal axes of the conventional cell.", "The remaining notes are on the crystal's structure and ground state.", "In our tests on oxides of divalent Mn or Ni, the gap in r²SCAN with a U was mostly too narrow, by up to 1.8 eV.", "r²SCAN+U+rVV10 can choose the wrong magnetic order, or give one to a crystal that really has none."], "caution": "Some of these results are doubtful; see the notes after them.", "structure": {"cell": {"a": 9.624, "b": 5.747, "c": 5.658, "beta": 91.65}, "sites": [["Ni", "2a", 0, 0, 0], ["Re", "4i", 0.3277, 0, 0.294], ["O", "4i", 0.1483, 0, 0.2579], ["O", "4i", 0.3623, 0, 0.5924], ["O", "8j", 0.1069, 0.2506, 0.8335]], "relaxed_in": "r²SCAN+U+rVV10 (U = 2.4 eV on Ni)", "starting_structure": "a calculated one from the Materials Project"}, "values": {"electron_mass_mₑ": 4.1, "electron_masses_by_direction_mₑ": {"at 15° from the normal to the bc plane": 1.7, "along b": 11, "at 15° from c": 17}, "electron_mass_within_layers_mₑ": 3.2, "electron_density_of_states_mass_mₑ": 5.7, "effective_density_of_conduction_states_at_300_K_per_cm3": 3.4e+20, "conduction_bottom_at": "Γ", "distance_to_the_next_conduction_band_of_its_spin_eV": 0.23, "distance_to_the_conduction_bottom_of_the_other_spin_eV": 0.16, "hole_mass_mₑ": 3.1, "hole_masses_by_direction_mₑ": {"at 17° from a": 2.9, "along b": 3.1, "at 17° from the normal to the ab plane": 3.5}, "hole_mass_within_layers_mₑ": 3.0, "hole_density_of_states_mass_mₑ": 1.8, "effective_density_of_valence_states_at_300_K_per_cm3": 6.1e+19, "valence_top_at": "zone-boundary point k = (1, 0, −0.5)", "distance_to_the_next_valence_band_of_its_spin_eV": 0.29, "distance_to_the_valence_top_of_the_other_spin_eV": 0.17}, "ground_state": {"method": "r²SCAN+U+rVV10", "program": "dft", "energy_above_hull_meV_per_atom": 0, "magnetic_order": "ferromagnetic", "kind_of_order_is_decided_in_this_method": false}, "notes_on_the_results": {"notes": ["HSE06 puts the conduction bottom at zone-boundary point k = (1, 0, 0), so the electrons' masses may differ from these.", "The remaining notes are on the crystal's structure and ground state.", "The crystal's relaxation began in space group P-3 with 11 atoms in the primitive cell, and didn't keep that symmetry.", "The magnetic order is undecided, since an order that lay near or below parallel spins in rougher runs has no final run on this structure."], "on_the_method": {"known_error": "We have no test on magnets or on bands as narrow as its electrons' and holes', whose masses depend strongly on the functional and the U, and whose real carriers often hop as small polarons."}}, "run_times": {"this_property": ["r²SCAN+U+rVV10 single point with band energies, 5 runs (11 atoms, 280 k-points, spin-polarised): from 17 s to 29 s (both of those: bands at 320 k-points) on 16 vCPUs (AMD EPYC), summing to 1.8 min.", "BoltzTraP2, band interpolation and Boltzmann transport (11 atoms, 13 bands, 719 irreducible k-points): 18 s on 4 vCPUs (Intel Xeon).", "Together these used 31 vCPU-minutes."]}}